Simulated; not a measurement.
{"formula": "Ca3AuSn3", "space_group": "C2/m", "property": "Mössbauer parameters", "of": {"nucleus": "119Sn"}, "method": {"name": "r²SCAN", "program": "dft", "known_error": "In our tests its isomer shifts missed 27 measured ones by 0.12 mm/s on average, and its splittings were typically a quarter off, and too large for tin(II)."}, "notes": ["The parameters are for atoms at rest. Velocities are for the γ ray of 23.87 keV. The splitting has the sign of eQVzz, for the excited level's tabulated quadrupole moment Q of −132 mb (Stone, IAEA, INDC(NDS)-0833, 2021). A site's number counts its element's sites in the structure's order.", "The isomer shift is against CaSnO₃ or SnO₂, from the density at the nucleus by a straight line that is fitted to the measured shifts of 27 sites. How well it ranks similar crystals hasn't been tested.", "Spin–orbit coupling is left out, which can move the gradients at and beside Au and Sn. In our tests it moved some heavy elements' by next to nothing, and Bi's in Bi₂Se₃ by over half.", "Where the asymmetry is near 1, the signs and Vzz's axis say little."], "structure": {"cell": {"a": 11.27, "b": 4.723, "c": 15.394, "beta": 109.48}, "sites": [["Ca", "4i", 0.0381, 0, 0.3838], ["Ca", "4i", 0.0965, 0, 0.9201], ["Ca", "4i", 0.2397, 0, 0.2341], ["Au", "4i", 0.2508, 0, 0.614], ["Sn", "4i", 0.3632, 0, 0.4611], ["Sn", "4i", 0.3829, 0, 0.9236], ["Sn", "4i", 0.4714, 0, 0.7664]], "relaxed_in": "r²SCAN", "starting_structure": "a calculated one from the Alexandria database"}, "values": {"sites": {"Sn1": {"isomer_shift_mm_per_s": 1.91, "quadrupole_splitting_mm_per_s": -1.12, "Vzz_1e21_V_per_m2": 13.5, "asymmetry": 0.13, "Vzz_axis": "at 74° to its shortest bond (to Au)"}, "Sn2": {"isomer_shift_mm_per_s": 1.97, "quadrupole_splitting_mm_per_s": 1.27, "Vzz_1e21_V_per_m2": 13.3, "asymmetry": 0.99}, "Sn3": {"isomer_shift_mm_per_s": 1.92, "quadrupole_splitting_mm_per_s": -1.4, "Vzz_1e21_V_per_m2": 16.1, "asymmetry": 0.55, "Vzz_axis": "at 64° to its shortest bond (to Au)"}}, "mean_isomer_shift_mm_per_s": 1.93}, "ground_state": {"method": "r²SCAN", "program": "dft", "energy_above_hull_meV_per_atom": 0, "magnetic_order": "none"}, "notes_on_the_results": {"notes": ["At Sn2 the asymmetry is so near 1 that the quadrupole splitting and Vzz have no sign.", "By Löwdin's projections, Sn1's valence shell holds 1.48 s and 3.16 p electrons, of which the p orbital along the axis of Vzz holds 0.91 electrons, and the two across it 1.13 each on average; Sn2's valence shell holds 1.42 s and 3.18 p electrons, of which the p orbital along the axis of Vzz holds 1.25 electrons, and the two across it 0.97 each on average; Sn3's valence shell holds 1.45 s and 3.33 p electrons, of which the p orbital along the axis of Vzz holds 0.89 electrons, and the two across it 1.22 each on average. These counts move charge from anions to cations, so they compare only between sites with like neighbours, and to about 0.03 electron. In our tests such counts followed large changes of a gradient, but not always those of about 10%. In a few test crystals an s electron was worth about +3.6 mm/s of shift, and a p electron −0.4."]}, "run_times": {"this_property": ["r²SCAN single point with electric field gradients, 2 runs (14 atoms): 16 s (288 k-points) and 30 s (540 k-points) on 16 vCPUs (AMD EPYC).", "r²SCAN single point (14 atoms, 288 k-points): 32 s on 16 vCPUs (Intel Xeon).", "Together these used 21 vCPU-minutes."]}}